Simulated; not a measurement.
{"formula": "Ni4Rh2Pt3", "space_group": "C2/m", "property": "relaxed structure and formation energy", "method": {"name": "r²SCAN", "program": "dft", "known_error": "On magnetic metals in our tests, it missed measured formation enthalpies by 0.08 eV per atom and volumes by 2% on average. Its competing phases and elements may have used any of our builds. Put on one zero, their energies agreed within 0.13 meV per atom in nine of ten, but about one magnetic run in fifty ended in another state."}, "notes": ["A learned potential took the relaxation's first steps, and DFT finished it. No distortion of lower symmetry was looked for, except any that an order of spins or orbitals brings, so the crystal may be unstable against one.", "The values with spin–orbit coupling rest on a further run, with no atom moved and the spins started along c. All the others leave it out.", "The hull is built from a list of measured and predicted phases of these elements, in the same method. Most of those were relaxed by a learned potential and then loosely by DFT, which in a few left the potential's cell as it was.", "In our tests the cohesive energies of 22 transition metals missed by 0.4 eV per atom on average, and a compound carries its elements' errors in proportion.", "The states at the Fermi level are averaged over about 0.1 eV.", "A label such as Ni1 counts that element's sites, in the structure's order.", "The formation energy is relative to ferromagnetic fcc Ni, fcc Rh and fcc Pt.", "Our list of phases has no other structure of this formula, so none was compared.", "The magnetic orders were compared without spin–orbit coupling, which is strong on Rh, and can change which is lowest.", "r²SCAN can give a metal moments that are too large, or that the real one lacks, and can choose the wrong order."], "values": {"formation_energy_eV_per_atom": -0.03, "energy_above_hull_meV_per_atom": 63, "cohesive_energy_eV_per_atom": 5.2, "band_gap_eV": 0.0, "states_at_fermi_level_per_eV_per_atom": 0.96, "unenhanced_sommerfeld_coefficient_mJ_per_K2_per_mol_of_atoms": 2.27, "density_g_per_cm3": 14.4, "volume_Å3_per_atom": 13.14, "magnetic_order": "ferromagnetic", "kind_of_order_is_decided_in_this_method": true, "net_moment_μB_per_formula_unit": 6.45, "formation_energy_with_spin_orbit_eV_per_atom": -0.028, "band_gap_with_spin_orbit_eV": 0.0, "states_at_fermi_level_with_spin_orbit_per_eV_per_atom": 1.02, "dimensions_of_bonding": 3, "is_polar": false, "nearest_neighbours_Å": {"Ni–Pt": 2.57, "Ni–Rh": 2.62}, "neighbours": {"Ni1": "4 Pt (1 at 2.58, 1 at 2.62 and 2 at 2.70 Å), 6 Ni (2 at 2.58, 2 at 2.65 and 2 at 2.68 Å) and 2 Rh at 2.62 Å [anticuboctahedron]", "Ni2": "6 Pt (2 at 2.57, 2 at 2.60 and 2 at 2.65 Å), 5 Ni (2 at 2.58, 2 at 2.68 and 1 at 2.76 Å) and 1 Rh at 2.67 Å [anticuboctahedron]", "Rh": "3 Ni (2 at 2.62 and 1 at 2.67 Å), 4 Rh (2 at 2.62 and 2 at 2.68 Å) and 5 Pt (2 at 2.66, 1 at 2.69 and 2 at 2.75 Å) [cuboctahedron]", "Pt1": "6 Ni (4 at 2.60 and 2 at 2.62 Å), 4 Rh at 2.66 Å and 2 Pt at 2.68 Å [cuboctahedron]", "Pt2": "7 Ni at 2.57 to 2.70 Å, 2 Pt at 2.68 Å and 3 Rh (1 at 2.69 and 2 at 2.75 Å) [anticuboctahedron]"}, "lowest_mixture_of_other_formulas": [{"formula": "NiPt", "space_group": "P4/mmm", "share_of_atoms": 0.556, "formation_energy_eV_per_atom": -0.132, "structure_is_from": "the Materials Project"}, {"formula": "Ni3Pt", "space_group": "Pm-3m", "share_of_atoms": 0.222, "formation_energy_eV_per_atom": -0.09, "structure_is_from": "the Materials Project"}, {"formula": "Rh", "share_of_atoms": 0.222}], "energy_above_that_mixture_meV_per_atom": 63}, "structure": {"cell": {"a": 13.667, "b": 2.685, "c": 7.139, "beta": 115.44}, "sites": [["Ni", "4i", 0.1838, 0, 0.3335], ["Ni", "4i", 0.479, 0, 0.6727], ["Rh", "4i", 0.3307, 0, 0.9926], ["Pt", "2a", 0, 0, 0], ["Pt", "4i", 0.1412, 0, 0.6517]], "relaxed_in": "r²SCAN", "before_relaxation": {"source": "a calculated one from the Alexandria database", "space_group": "C2/m", "cell": {"a": 13.854, "b": 2.703, "c": 7.206, "beta": 115.54}, "sites": [["Ni", "4i", 0.1855, 0, 0.3344], ["Ni", "4i", 0.4801, 0, 0.6718], ["Rh", "4i", 0.3316, 0, 0.9945], ["Pt", "2a", 0, 0, 0], ["Pt", "4i", 0.1429, 0, 0.6519]]}}, "run_times": {"relaxation_and_ground_state": ["The learned potential PET-OMat, first guess at the structure, which DFT may not use (9 atoms): 10 s on 4 vCPUs (Intel Xeon).", "r²SCAN single point, 2 runs (9 atoms): 33 s (450 k-points, light settings) and 51 s (80 k-points, spin-polarised) on 4 vCPUs (Intel Xeon).", "r²SCAN single point, 47 runs (spin-polarised): from 15 s (9 atoms, 450 k-points, light settings) to 2.4 min (18 atoms, 240 k-points, light settings) on 16 vCPUs (Intel Xeon), summing to 36 min.", "r²SCAN relaxation, 4 runs (spin-polarised): from 45 s (9 atoms, 756 k-points, 4 steps) to 1.8 min (18 atoms, 180 k-points, 6 steps) on 16 vCPUs (Intel Xeon), summing to 4.5 min.", "r²SCAN single point with band energies (9 atoms, 864 k-points, bands at 477 k-points, spin-polarised): 70 s on 16 vCPUs (Intel Xeon).", "r²SCAN single point with density of states (9 atoms, 180 k-points, 1,440-point k-mesh for the density of states, spin-polarised): 20 s on 16 vCPUs (Intel Xeon).", "r²SCAN+SOC single point with density of states (9 atoms, 180 k-points, 1,440-point k-mesh for the density of states): 2.2 min on 16 vCPUs (Intel Xeon).", "Together these used 12 vCPU-hours."]}}